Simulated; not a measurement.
{"formula": "La6MgIn", "space_group": "P4/mmm", "property": "relaxed structure and formation energy", "method": {"name": "r²SCAN", "program": "dft", "known_error": "On alloys and other crystals with few anions or none in our tests, it missed measured formation enthalpies by 0.05 eV per atom and volumes by 1.5% on average. Its competing phases and elements may have used any of our builds. Put on one zero, their energies agreed within 0.13 meV per atom in nine of ten, but about one magnetic run in fifty ended in another state."}, "notes": ["DFT took every step of the relaxation. No distortion of lower symmetry was looked for, except any that an order of spins or orbitals brings, so the crystal may be unstable against one.", "The hull is built from a list of measured and predicted phases of these elements, in the same method. Most of those were relaxed by a learned potential and then loosely by DFT, which in a few left the potential's cell as it was.", "The states at the Fermi level are averaged over about 0.1 eV.", "A label such as La1 counts that element's sites, in the structure's order.", "The formation energy is relative to double hcp La, hcp Mg and tetragonal In.", "Our list of phases has no other structure of this formula, so none was compared."], "caution": "Some of these results are doubtful; see the notes after them.", "values": {"formation_energy_eV_per_atom": -0.14, "energy_above_hull_meV_per_atom": 94, "cohesive_energy_eV_per_atom": 3.6, "band_gap_eV": 0.0, "states_at_fermi_level_per_eV_per_atom": 1.2, "unenhanced_sommerfeld_coefficient_mJ_per_K2_per_mol_of_atoms": 2.84, "density_g_per_cm3": 6.04, "volume_Å3_per_atom": 33.42, "magnetic_order": "antiferromagnetic", "kind_of_order_is_decided_in_this_method": false, "net_moment_μB_per_formula_unit": 0.0, "dimensions_of_bonding": 3, "is_polar": false, "nearest_neighbours_Å": {"La–In": 3.5, "La–La": 3.5, "La–Mg": 3.53}, "neighbours": {"La1": "10 La (8 at 3.53 and 2 at 3.93 Å) and 4 Mg at 4.13 Å", "La2": "10 La (8 at 3.50 and 2 at 3.93 Å) and 4 In at 4.13 Å", "La3": "10 La at 3.50 to 4.13 Å, 2 In at 3.50 Å and 2 Mg at 3.53 Å", "Mg": "12 La (8 at 3.53 and 4 at 4.13 Å) and 2 In at 3.93 Å", "In": "12 La (8 at 3.50 and 4 at 4.13 Å) and 2 Mg at 3.93 Å"}, "lowest_mixture_of_other_formulas": [{"formula": "La3In", "space_group": "P6_3/mmc", "share_of_atoms": 0.5, "formation_energy_eV_per_atom": -0.392, "structure_is_by_analogy": true}, {"formula": "La4Mg", "space_group": "I4/mmm", "share_of_atoms": 0.417, "formation_energy_eV_per_atom": -0.065, "structure_is_from": "the Materials Project"}, {"formula": "LaMg", "space_group": "Pm-3m", "share_of_atoms": 0.083, "formation_energy_eV_per_atom": -0.125, "structure_is_from": "the Materials Project"}], "energy_above_that_mixture_meV_per_atom": 94, "lower_form_from_a_second_start": {"space_group": "P4/mmm", "cell": {"a": 5.119, "c": 10.162}, "sites": [["La", "1a", 0, 0, 0], ["La", "1b", 0, 0, 0.5], ["La", "4i", 0, 0.5, 0.2536], ["Mg", "1c", 0.5, 0.5, 0], ["In", "1d", 0.5, 0.5, 0.5]]}}, "structure": {"cell": {"a": 5.834, "c": 7.853}, "sites": [["La", "1a", 0, 0, 0], ["La", "1b", 0, 0, 0.5], ["La", "4i", 0, 0.5, 0.2539], ["Mg", "1c", 0.5, 0.5, 0], ["In", "1d", 0.5, 0.5, 0.5]], "relaxed_in": "r²SCAN", "before_relaxation": {"source": "a calculated one from the Alexandria database", "space_group": "P4/mmm", "cell": {"a": 5.864, "c": 7.724}, "sites": [["La", "1a", 0, 0, 0], ["La", "1b", 0, 0, 0.5], ["La", "4i", 0, 0.5, 0.253], ["Mg", "1c", 0.5, 0.5, 0], ["In", "1d", 0.5, 0.5, 0.5]]}}, "notes_on_the_results": {"notes": ["A second start reached a lower form with another magnetic state, so the kind of order isn't decided.", "In a separate calculation of its elastic constants at 0 K, a strain lowered the structure's energy, so it came out mechanically unstable. These values are for it undistorted.", "Started from a learned potential's guess instead, DFT relaxes the crystal into another form, with space group P4/mmm and 33.29 Å³ per atom, which is 68 meV per atom lower, and which the energy above the hull doesn't count. That form is ferrimagnetic, with moments of up to 0.20 μB within atomic spheres.", "Neighbours in that form: La1 has 4 Mg at 3.62 Å and 8 La at 3.63 Å [cuboctahedron]. La2 has 8 La at 3.58 Å and 4 In at 3.62 Å [cuboctahedron]. La3 has 8 La (2 at 3.58, 4 at 3.62 and 2 at 3.63 Å), 2 In at 3.58 Å and 2 Mg at 3.63 Å [cuboctahedron]. Mg has 12 La (4 at 3.62 and 8 at 3.63 Å) [cuboctahedron]. In has 12 La (8 at 3.58 and 4 at 3.62 Å) [cuboctahedron].", "The other values and the later notes are of the crystal, and not of that form.", "The La₃In in the mixture lies 6 meV per atom below a measured form, which is in space group Pm-3m (COD 1538828).", "Only some starts reach its moments, and DFT often gives such a metal moments that the real one lacks, so this one's may not be real."]}, "run_times": {"relaxation_and_ground_state": ["The learned potential PET-MAD, first guess at the structure, which DFT may not use (8 atoms): 13 s on 4 vCPUs (Intel Xeon).", "r²SCAN single point, 27 runs: from 10 s (8 atoms, 108 k-points, light settings) to 93 s (16 atoms, 75 k-points, spin-polarised, light settings) on 4 vCPUs (Intel Xeon), summing to 17 min.", "r²SCAN single point, 6 runs (16 atoms, spin-polarised): from 15 s (64 k-points, light settings) to 68 s (90 k-points, light settings) on 16 vCPUs (Intel Xeon), summing to 3.3 min.", "r²SCAN relaxation, 4 runs (spin-polarised): from 26 s (8 atoms, 150 k-points, 2 steps) to 56 s (16 atoms, 5×5×5 k-mesh, 4 steps) on 16 vCPUs (Intel Xeon), summing to 2.8 min.", "r²SCAN relaxation, 2 runs (8 atoms, 4 steps): 23 s (64 k-points) and 27 s (150 k-points) on 4 vCPUs (Intel Xeon).", "r²SCAN single point with band energies (16 atoms, 180 k-points, bands at 54 k-points, spin-polarised): 1.7 min on 16 vCPUs (Intel Xeon).", "Together these used 3.3 vCPU-hours."]}}